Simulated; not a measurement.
{"formula": "Mg3Zr2TiN6", "space_group": "C2/m", "property": "electronic permittivity and Born charges", "method": {"name": "HSE06 perturbation theory, with the ions held, on the structure from r²SCAN", "program": "dft", "known_error": "In our tests of HSE06 on 19 crystals without moments, the electronic permittivity was typically 2% from the measured one, and at worst 35% too low."}, "notes": ["The indices and the reflectance, at normal incidence, hold well below the gap and above the vibrations, and the polarisability is by Clausius and Mossotti's relation. A single permittivity is a mean over directions, and the single index and the reflectance follow from the mean electronic permittivity. The principal indices are listed lowest first, and the birefringence is their spread.", "Tensors have x along a and y in the plane of a and b, and a Born tensor is that of the atom at its site's listed position, with a row for each direction of the field. An element's sites are numbered in the structure's order."], "caution": "Some of these results are doubtful; see the notes after them.", "structure": {"cell": {"a": 13.66, "b": 3.15, "c": 6.25, "beta": 102.65}, "sites": [["Mg", "2a", 0, 0, 0], ["Mg", "4i", 0.3379, 0, 0.6682], ["Zr", "4i", 0.3354, 0, 0.1729], ["Ti", "2c", 0, 0, 0.5], ["N", "4i", 0.1583, 0, 0.5819], ["N", "4i", 0.1676, 0, 0.0782], ["N", "4i", 0.4985, 0, 0.2684]], "relaxed_in": "r²SCAN", "starting_structure": "a calculated one from the Alexandria database"}, "values": {"electronic_permittivity": 7.63, "refractive_index": 2.76, "principal_refractive_indices": [2.454, 2.9, 2.907], "birefringence": 0.453, "reflectance_below_the_gap": 0.219, "electronic_polarisability_Å3_per_formula_unit": 21.6, "electronic_permittivity_tensor": [[7.1, 0, 1.19], [0, 8.45, 0], [1.19, 0, 7.34]], "born_charges_e": [{"site": "Mg1", "mean": 2.36, "tensor": [[2.48, 0, -0.49], [0, 1.97, 0], [-0.59, 0, 2.62]]}, {"site": "Mg2", "mean": 2.26, "tensor": [[2.57, 0, -0.62], [0, 1.89, 0], [-0.55, 0, 2.31]]}, {"site": "Zr", "mean": 5.25, "tensor": [[4.51, 0, 1.76], [0, 6.1, 0], [1.68, 0, 5.15]]}, {"site": "Ti", "mean": 5.29, "tensor": [[4.6, 0, 1.5], [0, 6.93, 0], [1.65, 0, 4.36]]}, {"site": "N1", "mean": -3.76, "tensor": [[-3.83, 0, -0.58], [0, -3.92, 0], [-0.75, 0, -3.52]]}, {"site": "N2", "mean": -3.77, "tensor": [[-3.53, 0, -0.58], [0, -4.02, 0], [-0.48, 0, -3.77]]}, {"site": "N3", "mean": -3.8, "tensor": [[-3.25, 0, -0.49], [0, -4.5, 0], [-0.43, 0, -3.66]]}]}, "ground_state": {"method": "r²SCAN", "program": "dft", "energy_above_hull_meV_per_atom": 31, "magnetic_order": "none"}, "notes_on_the_results": {"notes": ["Those differ slightly, which adds to the error of any difference between the runs, and can by itself fail a check.", "The field's k-mesh was a little too coarse. So HSE06's response is corrected by two thirds of the change that r²SCAN shows from that mesh to a converged one, since HSE06's electronic permittivity changed by about that share in our tests. Uncorrected, the mean electronic permittivity is 7.54.", "Where the gap without exact exchange is narrow or closed, as it is here, HSE06's electronic permittivity can be far off.", "The structure's stability wasn't tested in HSE06. In r²SCAN a vibration at Γ is imaginary, at 185i cm⁻¹.", "The remaining notes are on the crystal's structure and ground state.", "At its size, the gap in r²SCAN is typically 20 to 40% too narrow, by our tests, and can be under half the real one."]}, "run_times": {"this_property": ["HSE06 single point (12 atoms, 80 k-points): 13 s on 16 vCPUs (Intel Xeon).", "HSE06 DFPT permittivity and Born charges with their ground state (12 atoms, 80 k-points): 12 min on 16 vCPUs (Intel Xeon).", "r²SCAN DFPT permittivity and Born charges with their ground state (12 atoms, 80 k-points): 60 s on 16 vCPUs (Intel Xeon).", "r²SCAN DFPT permittivity and Born charges with their ground state (12 atoms, 200 k-points, further k-points of its own for the field's response): 62 s on 16 vCPUs (Intel Xeon).", "Together these used 3.8 vCPU-hours."]}}